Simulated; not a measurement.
{"what": "Modifying a surface, as before an etch: added HF, on GaN(10-10), with one F on each top Ga and one H on each top N", "coverage": "4 HF molecules in the cell, which is 4.1 per nm², or 2/3 for each (1×1) cell of the unreconstructed face", "series": "The coverage changes, through 1, 2, 4, 6 and 8 in the cell.", "method": "Plane-wave PAW DFT in our DFT code, with a smooth cutoff centred on 570 eV, a Γ-centred 2×2 mesh, a dipole correction, and Gaussian smearing of 0.02 eV, extrapolated to zero. Slabs and gases were relaxed in r²SCAN+rVV10. RPBE, rev-vdW-DF2 and HSE06 are single points on the r²SCAN+rVV10 structures and lattice, and of those only rev-vdW-DF2 has dispersion. The cell keeps the untreated lattice, so a modified layer can be strained. Energies have no zero-point, thermal or spin–orbit terms, and none is a barrier. Each slab's energy had a search for lower electronic states, spin-polarised ones included (a lighter one in HSE06). Each gas is the lowest of a few shapes, in each functional's own lowest spin, which needn't be the measured ground state.", "starting_surface": "Ga₄₈F₁₂H₁₂N₄₈, over 98.6 Å². The slab was cut from the bulk crystal, with 4 bilayers and the same ending on its back. That and the lowest 2 bilayers are held. The best arrangements from annealing with the learned potential PET-MAD-S were at most 0.01 eV lower in DFT.", "search": "Basin hopping with short anneals, on the learned potentials PET-MAD-XS and PET-MAD-S (1.6), which have no spin, tried 8,023 structures, with the added atoms on the surface, in its bonds and beneath it. From the lowest, 200 more were tried on another learned potential. The lowest structures on like materials and at a neighbouring coverage (after a further search) were also tried here, first on a learned potential. The structure shown was missed by this coverage's own search, and found by a further search from a neighbouring coverage's lowest. The surface's own atoms could move, but none was added or lost. A structure didn't count if a molecule had come off (but for a hydride that hydrogen bonds hold), if two like added atoms had bonded, if one lay among the held atoms, or if it stood over 6 Å above the starting top. DFT calculated 28 of them and relaxed 15, with PET-MAD-S choosing the optimiser's steps. The lowest in this cell needn't be the real surface's form, nor one that it can reach.", "known_errors": "This surface's values haven't been checked against measurements. On elemental metals, r²SCAN+rVV10 overbound 14 measured adatoms by a mean 12% of their bonds (0.41 eV), and RPBE erred by 5%. Against nine measured enthalpies of reactions among main-group gases, the bare electronic energies were off by a mean 2% (0.16 eV) in r²SCAN+rVV10, 8% in RPBE, 5% in rev-vdW-DF2 and 2% in HSE06. Against four of tungsten's fluorides, which also lack spin–orbit coupling, r²SCAN+rVV10 overbound by a mean 7% (0.9 eV). Removal energies haven't been checked against measurements, and aren't etch rates. They can jump by several eV between coverages, with how well the hole heals. Of about 1,600 whose remaining atoms another calculation also reached, a fifth were over 10% lower with the rest in its lowest known form. RPBE's removal energies can be far below the others'. In one test each on Si, TiN and HfO₂, relaxing the slabs in RPBE at its own volume raised them by 1, 5 and 19% (up to 0.65 eV), which closed under a fifth of that difference. A second search, twice as hard and from another seed, ended over 0.05 eV a cell above or below the first in 3 of 78 plain overlayers, and in 33 of 76 rebuilt layers. Those 33 differed by a median 3% of the mean reaction energy (0.04 eV), and four by over 10%. On the same structures and one k-point, VASP differed from our DFT code by a mean 0.7% in both 173 reaction energies (0.01 eV) and 100 removal energies (0.03 eV). Lower structures can still have been missed. A rebuilt layer's shift of levels depends on the structure that its search ended in, which all the methods share. In 76 such layers a second search moved it by a mean 22% (0.24 eV) in r²SCAN+rVV10, and by up to 2 eV, with a change of sign. It moved 78 plain overlayers' shifts by a mean 4%, and seven of those by 0.05 to 0.5 eV.", "lowest_structure_in_r²SCAN+rVV10": "Back bonds broken in the cell: 4 (2 of them to the starting surface's bridging OH, NHₓ or F). Added atoms that lie beneath a neighbour, other than H on N, O or a halogen: 2. Atoms other than H, N, O, S and halogens that lie over 1.2 Å from the starting places that they best match: 1 Ga (up to 2.5 Å; 1 lifted by over 1.5 Å, and at most 2.4). Still whole: 0 of the 4 HF. Formed, and still on the surface: 1 NH₃ (1 bonded to an atom of the surface).", "reaction_energies_eV (negative is downhill)": [{"reaction": "HF(g) → HF(surface, split or whole)", "mean_from_the_starting_surface": {"r²SCAN+rVV10": -0.97, "RPBE": -0.5, "rev-vdW-DF2": -0.79, "HSE06": -0.72}, "methods_on_its_sign": "they agree", "mean_from_2_to_4_in_the_cell": {"r²SCAN+rVV10": -1.21, "RPBE": -0.71, "rev-vdW-DF2": -0.99, "HSE06": -0.95}}], "taking_off_an_atom": {"about": "The energy to take one atom of the surface into the gas, alone or with ligands from within 5 Å. PET-MAD-S ranked up to 12 unlike atoms that have enough within that reach, mostly with only their own and the nearest others, and DFT relaxed what the easiest of those left behind. That had no further search, so each value is an upper bound on its reaction's energy in this cell. A lone atom was taken from a modified site. Bonds and moves are net changes, since a like atom can drop into the hole. Only these products were tried.", "from_this_surface": [{"leaves_as": "GaF₃(g)", "its_unpaired_electrons_in_r²SCAN+rVV10": 0, "energy_eV": {"r²SCAN+rVV10": 3.35, "RPBE": 1.65, "rev-vdW-DF2": 2.76, "HSE06": 2.61}, "methods_on_the_sign": "they agree", "bonds_cut": {"Ga–N": 1, "Ga–F": 2}, "its_ligands": "It had 3 of its 3 ligands already.", "atoms_tried": 4, "largest_move_of_the_rest_Å": 2.48, "with_the_rest_in_its_lowest_known_form": {"about": "Another calculation reached a lower structure of the remaining atoms, by taking GaF₃ off the surface with added HF (4 in the cell), in another structure of that surface. Getting there from this one may take several hops, which weren't calculated.", "energy_eV": {"r²SCAN+rVV10": 2.79, "RPBE": 1.16, "rev-vdW-DF2": 2.25, "HSE06": 2.06}}}], "gave_no_value": ["NH₃"]}, "the_modified_layer": {"about": "All in r²SCAN+rVV10, as means over each group. For the surface's own atoms, two numbers are the values before and after the modification. Bonds are judged by distance. A back bond joins two of the starting surface's atoms, other than H and terminal groups, and counts as broken once it's 25% longer or another atom has gone into it. ICOHP (more negative for a stronger covalent bond, and not a bond energy) and the bond order ICOBI come from our DFT code's own, still provisional projection, and compare only between bonds of the same elements. Bader's charges are left out where their basins are in doubt. Löwdin's depend on the projection, and show only trends.", "added_atoms": [{"atoms": "2 F, bonded to 2 Ga, with at least one of those over 0.6 Å above it", "height_over_those_Å": 0.27, "Bader_charge_e": -0.79, "Löwdin_charge_e": -0.51, "F–Ga": {"length_Å": 2.055, "range_Å": [1.86, 2.25], "ICOHP_eV": -3.7, "ICOBI": 0.33}}, {"atoms": "1 F, bonded to 2 Ga", "height_over_those_Å": 0.67, "Bader_charge_e": -0.78, "Löwdin_charge_e": -0.42, "F–Ga": {"length_Å": 1.922, "ICOHP_eV": -4.55, "ICOBI": 0.4}}, {"atoms": "1 F, bonded to 1 Ga", "height_over_those_Å": 1.53, "Bader_charge_e": -0.75, "Löwdin_charge_e": -0.53, "F–Ga": {"length_Å": 1.757, "ICOHP_eV": -6.94, "ICOBI": 0.66}}, {"atoms": "4 H, bonded to 1 N", "height_over_those_Å": 0.59, "Bader_charge_e": 0.42, "Löwdin_charge_e": 0.34, "H–N": {"length_Å": 1.018, "ICOHP_eV": -9.05, "ICOBI": 0.84}}], "lowest_and_highest_added_atom_over_the_starting_top_Å": [-1.94, 2.37], "mean_distance_to_the_nearest_like_added_atom_Å": {"H": 1.71, "F": 2.84}, "the_surface's_atoms": [{"atoms": "4 Ga, bonded to 1 F of the added atoms", "rise_Å": 0.05, "Bader_charge_e": [1.75, 1.82], "change_of_Löwdin_charge_e": 0.07, "back_bonds_an_atom": {"before": 3.5, "kept": 3.0, "broken": 0.5}, "kept_back_bonds": {"to": "N", "length_Å": [1.939, 1.94], "ICOHP_eV": [-5.63, -5.61], "ICOBI": [0.658, 0.651]}}, {"atoms": "1 lifted Ga, bonded to 3 F of the added atoms", "rise_Å": 2.44, "Bader_charge_e": [1.8, 2.11], "change_of_Löwdin_charge_e": 0.31, "back_bonds_an_atom": {"before": 3.0, "kept": 1.0, "broken": 2.0}, "kept_back_bonds": {"to": "N", "length_Å": [1.939, 2.038], "ICOHP_eV": [-5.68, -4.17], "ICOBI": [0.649, 0.472]}}, {"atoms": "2 N, bonded to 1 H of the added atoms", "rise_Å": 0.0, "Bader_charge_e": [-1.67, -1.51], "change_of_Löwdin_charge_e": 0.05, "back_bonds_an_atom": {"before": 4.0, "kept": 3.0, "broken": 1.0}, "kept_back_bonds": {"to": "Ga", "length_Å": [1.935, 1.944], "ICOHP_eV": [-5.76, -5.6], "ICOBI": [0.67, 0.643]}}, {"atoms": "1 lifted N, bonded to 2 H of the added atoms", "rise_Å": 3.35, "Bader_charge_e": [-1.51, -1.14], "change_of_Löwdin_charge_e": 0.12, "back_bonds_an_atom": {"before": 3.0, "kept": 1.0, "broken": 2.0}, "kept_back_bonds": {"to": "Ga", "length_Å": [1.939, 2.038], "ICOHP_eV": [-5.68, -4.17], "ICOBI": [0.649, 0.472]}}], "broken_back_bonds_in_the_cell": 4}, "levels_eV": {"about": "The edges are the highest filled and lowest empty levels on the mesh, from the vacuum over the top face. The whole slab's are often states of its untreated back, so the upper half's take only levels with a third or more of their weight above about the starting slab's middle, and can jump by 1 eV or more as a level crosses that share. They are a thin slab's, which may be surface states, and aren't the bulk's ionisation energy or electron affinity.", "edges": {"r²SCAN+rVV10": {"before": {"whole_slab": [-8.07, -5.13], "upper_half": [-8.07, -5.13]}, "after": {"whole_slab": [-7.75, -4.77], "upper_half": [-7.75, -4.78]}}, "HSE06": {"before": {"whole_slab": [-8.68, -4.83], "upper_half": [-8.68, -4.83]}, "after": {"whole_slab": [-8.37, -4.48], "upper_half": [-8.37, -4.48]}}}, "rise_of_the_vacuum_level_over_the_held_atoms'_potential": {"r²SCAN+rVV10": -0.33, "RPBE": -0.31, "rev-vdW-DF2": -0.32, "HSE06": -0.32}}, "other_structures": {"others_that_r²SCAN+rVV10_relaxed_to_within_0.01_to_0.2_eV_a_cell": 4, "some_with_other_sites_or_bonds (which needn't be the next lowest)": [{"r²SCAN+rVV10_energy_above_this_one_eV_a_cell": 0.05, "added_atoms": "4 H bonded to 1 N; 2 F bonded to 1 Ga; 2 F bonded to 2 Ga. Broken bonds of the surface's own: 4."}, {"r²SCAN+rVV10_energy_above_this_one_eV_a_cell": 0.09, "added_atoms": "4 H bonded to 1 N; 2 F bonded to 1 Ga; 2 F bonded to 2 Ga. Broken bonds of the surface's own: 5. New ones: 1."}, {"r²SCAN+rVV10_energy_above_this_one_eV_a_cell": 0.77, "added_atoms": "4 H bonded to 1 N; 3 F bonded to 2 Ga; 1 F bonded to 1 Ga. Broken bonds of the surface's own: 5."}]}, "structure": {"about": "Relaxed in r²SCAN+rVV10, in Cartesian Å, and without its 72 deepest atoms.", "cell": [[10.845, 0.0, 0.0], [-4.937, 9.095, 0.0], [0.0, 0.0, 32.0]], "added": ["F 3.20 4.09 16.71", "H 2.57 6.89 16.70", "H 1.13 6.13 16.65", "F 3.94 6.03 14.32", "F 1.17 4.51 14.32", "F 1.98 6.34 12.45", "H 3.93 4.63 12.40", "H 2.36 3.77 12.39"], "others": ["N 1.91 6.44 16.08", "H 1.54 7.15 15.44", "Ga 2.79 4.84 15.18", "F 0.84 8.43 14.36", "F 8.47 0.75 14.35", "F -1.81 6.94 14.35", "F 6.51 5.33 14.33", "F 0.36 1.98 14.32", "F 3.49 3.56 14.03", "H 7.12 3.52 13.68", "H 1.54 0.50 13.68", "H 4.61 8.13 13.65", "H -0.95 5.12 13.65", "H 4.35 1.98 13.63", "Ga 0.19 3.06 12.92", "Ga 5.71 6.06 12.92", "Ga 8.25 1.49 12.75", "Ga -2.31 7.53 12.75", "N 7.30 3.16 12.73", "N 1.75 0.15 12.73", "Ga 0.52 9.03 12.72", "N 4.86 7.80 12.72", "N -0.81 4.72 12.72", "N 4.54 1.62 12.68", "Ga 0.02 0.07 11.86", "Ga 8.31 4.56 11.86", "Ga 5.59 3.01 11.86", "Ga 2.81 1.50 11.86", "N -0.91 1.75 11.84", "N 7.40 6.27 11.84", "N 4.76 4.75 11.81", "N 1.80 3.15 11.81", "N 7.14 0.18 11.80", "N -0.60 7.75 11.80", "Ga 3.20 7.66 11.78", "Ga 0.20 6.04 11.78", "N -4.63 8.55 10.02", "N 8.67 3.99 10.02", "Ga -1.23 2.29 10.02", "Ga 7.13 6.83 10.02", "N 5.89 2.47 10.01", "N 3.10 0.95 10.01", "N 3.43 7.02 10.00", "N 0.62 5.49 10.00", "Ga 4.36 5.30 10.00", "Ga 1.56 3.78 10.00", "Ga 6.82 0.76 9.98", "Ga -0.92 8.34 9.98"]}, "run_times": ["r²SCAN+rVV10 relaxation of the starting surface in our DFT code, with other functionals' single points (120 atoms): 1,355 s on 16 vCPUs (Intel Xeon).", "r²SCAN+rVV10 relaxations of a gas in our DFT code, with other functionals' single points, 2 runs (2 to 4 atoms): 88 to 1,851 s each on 8 vCPUs (AMD EPYC, Intel Xeon).", "relaxations with the treatment undone, on the learned potential PET-MAD-S (1.6): 26 s on 16 vCPUs (AMD EPYC 9755).", "HSE06 single points in our DFT code, from r²SCAN+rVV10's states, 2 runs (120 to 128 atoms): 38 to 68 s each on one H100.", "basin hopping on the learned potentials PET-MAD-XS and PET-MAD-S (1.6), 6 runs (128 atoms): 1,463 to 5,024 s each on 16 vCPUs (AMD EPYC, Intel Xeon).", "random changes to structures, with no calculation: 10 s on 4 vCPUs (AMD EPYC).", "relaxations with a learned potential, and not DFT, 5 runs (128 atoms): 1 to 14 s each on one shared H100.", "r²SCAN+rVV10 relaxations of a coverage's candidates in our DFT code, with other functionals' single points, 3 runs (128 atoms): 1,553 to 1,966 s each on 16 vCPUs (AMD EPYC, AMD EPYC 9755).", "r²SCAN+rVV10 relaxations of the surfaces that products leave behind, in our DFT code, with other functionals' single points, 2 runs (124 atoms): 458 to 3,049 s each on 16 vCPUs (AMD EPYC 9755)."]}